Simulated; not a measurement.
{"formula": "Zr2VNi9", "space_group": "P4/mmm", "property": "magnetic ground state among collinear orders", "method": {"name": "r²SCAN", "program": "dft", "known_error": "On metals of V to Ni other than oxides and halides in our tests, it told rightly whether a magnet has a net moment or is an antiferromagnet in 82 of 96, made strong magnets' net moments 14% too large on average, and gave moments to 13 of 22 that have no magnetic order. Its competing phases and elements may have used any of our builds. Put on one zero, their energies agreed within 0.13 meV per atom in nine of ten, but about one magnetic run in fifty ended in another state."}, "notes": ["The moments are spins alone, and a site's is that within a sphere whose radius is about 0.4 of its atom's shortest bond.", "A label such as Ni1 counts that element's sites, in the structure's order.", "The polarisation is averaged over about 0.1 eV.", "Moments that are too large can reverse the polarisation's sign, as they do in iron.", "In our tests r²SCAN made most magnetic metals' net moments too large, a few by over half. A weak moment can be several times too large, and even a large one may not be real."], "caution": "Some of these results are doubtful; see the notes after them.", "structure": {"cell": {"a": 3.665, "c": 10.929}, "sites": [["Zr", "2g", 0, 0, 0.3274], ["V", "1a", 0, 0, 0], ["Ni", "1c", 0.5, 0.5, 0], ["Ni", "2e", 0, 0.5, 0.5], ["Ni", "2h", 0.5, 0.5, 0.3281], ["Ni", "4i", 0, 0.5, 0.1554]], "relaxed_in": "r²SCAN", "starting_structure": "a calculated one from the Alexandria database"}, "values": {"magnetic_order": "ferromagnetic", "kind_of_order_is_decided_in_this_method": false, "net_moment_μB_per_formula_unit": 1.3, "magnetisation_T": 0.1, "site_moments_μB": {"V": 1.14, "Ni1": -0.15, "Ni4": 0.06}, "spin_polarisation_at_fermi_level_percent": 89, "list_of_orders": [{"order": "parallel spins", "energy_meV_per_magnetic_atom": 0}, {"order": "spins opposed in all of the V–V pairs at 3.67 Å and half at 10.93 Å", "energy_meV_per_magnetic_atom": 5.1}, {"order": "spins opposed in none of the V–V pairs at 3.67 Å and all at 10.93 Å", "energy_meV_per_magnetic_atom": 7.8}, {"order": "spins opposed in all of the V–V pairs at 3.67 Å and all at 10.93 Å", "energy_meV_per_magnetic_atom": 8.4}]}, "ground_state": {"method": "r²SCAN", "program": "dft", "energy_above_hull_meV_per_atom": 68}, "notes_on_the_results": {"notes": ["By their coarse meshes of k-points, the list's energies can be several meV off.", "The magnetic order is undecided, since the lowest states are too close to rank with confidence. One of them has opposed spins and no net moment, and the values are for another.", "This is the lowest state found from eight collinear starts. The list's distances and energies, per V, are from rougher runs with fewer k-points, on the structure relaxed from parallel spins. With the full k-points, and relaxed only where that promised a gain, the best other state (spins opposed in none of the pairs at 3.67 Å and all at 10.93 Å) lies 3.1 meV per V higher. The list leaves out further states, from +9.2 up."]}}